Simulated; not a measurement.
{"formula": "La4Mg5", "space_group": "I4/mmm", "property": "relaxed structure and formation energy", "method": {"name": "r²SCAN", "program": "dft", "known_error": "On alloys and other crystals with few anions or none in our tests, it missed measured formation enthalpies by 0.05 eV per atom and volumes by 1.5% on average. Its competing phases and elements may have used any of our builds. Put on one zero, their energies agreed within 0.13 meV per atom in nine of ten, but about one magnetic run in fifty ended in another state."}, "notes": ["A learned potential took the relaxation's first steps, and DFT finished it. No distortion of lower symmetry was looked for, except any that an order of spins or orbitals brings, so the crystal may be unstable against one.", "The hull is built from a list of measured and predicted phases of these elements, in the same method. Most of those were relaxed by a learned potential and then loosely by DFT, which in a few left the potential's cell as it was.", "The states at the Fermi level are averaged over about 0.1 eV.", "A label such as Mg1 counts that element's sites, in the structure's order.", "The formation energy is relative to double hcp La and hcp Mg.", "Our list of phases has no other structure of this formula, so none was compared."], "caution": "Some of these results are doubtful; see the notes after them.", "values": {"formation_energy_eV_per_atom": -0.038, "energy_above_hull_meV_per_atom": 95, "cohesive_energy_eV_per_atom": 2.74, "band_gap_eV": 0.0, "states_at_fermi_level_per_eV_per_atom": 0.73, "unenhanced_sommerfeld_coefficient_mJ_per_K2_per_mol_of_atoms": 1.71, "density_g_per_cm3": 4.11, "volume_Å3_per_atom": 30.39, "magnetic_order": "antiferromagnetic", "kind_of_order_is_decided_in_this_method": false, "net_moment_μB_per_formula_unit": 0.0, "dimensions_of_bonding": 3, "is_polar": false, "nearest_neighbours_Å": {"Mg–Mg": 3.15, "La–Mg": 3.31}, "neighbours": {"La": "7 Mg (1 at 3.31, 4 at 3.51 and 2 at 3.55 Å) and 5 La (1 at 3.62 and 4 at 3.65 Å) [cuboctahedron]", "Mg1": "4 La at 3.31 Å and 8 Mg at 3.43 Å [cuboctahedron]", "Mg2": "4 Mg (2 at 3.15 and 2 at 3.43 Å) and 6 La (4 at 3.51 and 2 at 3.55 Å)"}, "lowest_mixture_of_other_formulas": [{"formula": "LaMg", "space_group": "Pm-3m", "share_of_atoms": 0.667, "formation_energy_eV_per_atom": -0.125, "structure_is_from": "the Materials Project"}, {"formula": "LaMg2", "space_group": "Fd-3m", "share_of_atoms": 0.333, "formation_energy_eV_per_atom": -0.15, "structure_is_from": "the Materials Project"}], "energy_above_that_mixture_meV_per_atom": 95}, "structure": {"cell": {"a": 10.242, "c": 5.215}, "sites": [["La", "8i", 0.3234, 0, 0], ["Mg", "2a", 0, 0, 0], ["Mg", "8h", 0.3461, 0.3461, 0]], "relaxed_in": "r²SCAN", "before_relaxation": {"source": "a calculated one from the Alexandria database", "space_group": "I4/mmm", "cell": {"a": 10.238, "c": 5.168}, "sites": [["La", "8i", 0.3248, 0, 0], ["Mg", "2a", 0, 0, 0], ["Mg", "8h", 0.3443, 0.3443, 0]]}}, "notes_on_the_results": {"notes": ["The magnetic order is undecided, since the lowest states are too close to rank with confidence. DFT often gives a metal weak moments that the real one lacks, so this one's may not be real."]}, "run_times": {"relaxation_and_ground_state": ["The learned potential PET-MAD, first guess at the structure, which DFT may not use (9 atoms): 11 s on 4 vCPUs (AMD EPYC).", "r²SCAN single point, 6 runs (9 atoms): from 9 s (160 k-points, light settings) to 48 s (320 k-points, spin-polarised) on 4 vCPUs, summing to 3.0 min.", "r²SCAN single point, 4 runs (18 atoms, spin-polarised): from 14 s (80 k-points, light settings) to 24 s (160 k-points) on 16 vCPUs, summing to 80 s.", "r²SCAN relaxation (9 atoms, 160 k-points, spin-polarised, 6 steps): 44 s on 16 vCPUs (Intel Xeon).", "r²SCAN single point with band energies (18 atoms, 160 k-points, bands at 72 k-points, spin-polarised): 2.2 min on 16 vCPUs (Intel Xeon).", "Together these used 81 vCPU-minutes."]}}